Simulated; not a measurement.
{"formula": "BaCaCuAl", "space_group": "R3m", "property": "electric field gradients and quadrupole couplings", "method": {"name": "r²SCAN+rVV10", "program": "dft", "known_error": "These runs use the DFT code's usual PAW data, as the ground state did."}, "notes": ["The gradients are for atoms at rest. Vzz is the tensor's principal value of largest size. A coupling is the size of eQVzz/h, for the isotope's tabulated quadrupole moment Q (Stone, IAEA, INDC(NDS)-0833, 2021).", "The gradients are those of the magnetic state, whose order, uneven filling of the orbitals or slight distortion can give a site a gradient or an asymmetry that the structure's symmetry forbids. Where it makes a site's atoms differ, the largest is given. An NQR line leaves out the hyperfine field of that order, which would split it."], "caution": "Some of these results are doubtful; see the notes after them.", "structure": {"cell": {"a": 4.349, "c": 23.968}, "sites": [["Ba", "3a", 0, 0, 0], ["Ca", "3a", 0, 0, 0.1774], ["Cu", "3a", 0, 0, 0.4342], ["Al", "3a", 0, 0, 0.7651]], "relaxed_in": "r²SCAN+rVV10", "starting_structure": "a calculated one from the Alexandria database"}, "values": {"sites": {"Ba": {"Vzz_1e21_V_per_m2": -7.96, "asymmetry": 0.0, "isotope": "137Ba", "quadrupole_coupling_size_MHz": 45.4, "highest_NQR_line_MHz": 22.7}, "Ca": {"Vzz_1e21_V_per_m2": 0.8, "asymmetry": 0.0, "isotope": "43Ca", "quadrupole_coupling_size_MHz": 0.794, "highest_NQR_line_MHz": 0.17}, "Cu": {"Vzz_1e21_V_per_m2": 4.0, "asymmetry": 0.0, "Vzz_axis": "along c", "isotope": "63Cu", "quadrupole_coupling_size_MHz": 21.3, "highest_NQR_line_MHz": 10.6}, "Al": {"Vzz_1e21_V_per_m2": 1.45, "asymmetry": 0.0, "isotope": "27Al", "quadrupole_coupling_size_MHz": 5.13, "highest_NQR_line_MHz": 1.54}}}, "ground_state": {"method": "r²SCAN+rVV10", "program": "dft", "energy_above_hull_meV_per_atom": 96, "magnetic_order": "ferromagnetic", "kind_of_order_is_decided_in_this_method": false}, "notes_on_the_results": {"notes": ["At Ba, Ca and Al, a coarser mesh of k-points may change the gradient by up to a quarter, or by 0.04 × 10²¹ V/m² where it is small.", "The remaining notes are on the crystal's structure and ground state.", "The magnetic order is undecided, since no order with opposed spins was tried. DFT often gives a metal weak moments that the real one lacks, so this one's may not be real."]}, "run_times": {"this_property": ["r²SCAN+rVV10 single point with electric field gradients (4 atoms, 8,788 k-points, spin-polarised): 2.9 min on 16 vCPUs (Intel Xeon).", "r²SCAN+rVV10 single point with electric field gradients on a coarser k-mesh as a check (4 atoms, 3,200 k-points, spin-polarised): 9.3 min on 4 vCPUs (Intel Xeon).", "Together these used 84 vCPU-minutes."]}}